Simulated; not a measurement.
{"formula": "Sr2Eu2SbAsO", "space_group": "I4mm", "property": "relaxed structure and formation energy", "method": {"name": "r²SCAN+rVV10", "program": "dft"}, "notes": ["A learned potential took the relaxation's first steps, and DFT finished it. No distortion of lower symmetry was looked for, except any that an order of spins or orbitals brings, so the crystal may be unstable against one.", "The hull is built from a list of measured and predicted phases of these elements, in the same method. Most of those were relaxed by a learned potential and then loosely by DFT, which in a few left the potential's cell as it was.", "A label such as Sr1 counts that element's sites, in the structure's order.", "Our list of phases has no other structure of this formula, so none was compared.", "r²SCAN can make the volume of a compound of divalent Eu 5% too small."], "caution": "Some of these results are doubtful; see the notes after them.", "structure": {"cell": {"a": 4.802, "c": 16.86}, "sites": [["Sr", "2a", 0, 0, 0], ["Sr", "2a", 0, 0, 0.3472], ["Eu", "4b", 0, 0.5, 0.1618], ["Sb", "2a", 0, 0, 0.8022], ["As", "2a", 0, 0, 0.535], ["O", "2a", 0, 0, 0.1507]], "relaxed_in": "r²SCAN+rVV10", "before_relaxation": {"source": "a calculated one from the Open Quantum Materials Database", "space_group": "I4mm", "cell": {"a": 4.787, "c": 16.849}, "sites": [["Sr", "2a", 0, 0, 0], ["Sr", "2a", 0, 0, 0.3447], ["Eu", "4b", 0, 0.5, 0.1608], ["Sb", "2a", 0, 0, 0.8019], ["As", "2a", 0, 0, 0.5332], ["O", "2a", 0, 0, 0.1515]]}}, "values": {"formation_energy_eV_per_atom": -1.888, "energy_above_hull_meV_per_atom": 3, "cohesive_energy_eV_per_atom": 4.37, "band_gap_eV": 0.0, "states_at_fermi_level_per_eV_per_atom": 0.07, "unenhanced_sommerfeld_coefficient_mJ_per_K2_per_mol_of_atoms": 0.18, "density_g_per_cm3": 5.91, "volume_Å3_per_atom": 27.78, "magnetic_order": "ferromagnetic", "kind_of_order_is_decided_in_this_method": false, "net_moment_μB_per_formula_unit": 14.0, "formation_energy_with_spin_orbit_eV_per_atom": -1.891, "band_gap_with_spin_orbit_eV": 0.0, "states_at_fermi_level_with_spin_orbit_per_eV_per_atom": null, "dimensions_of_bonding": 3, "is_polar": true, "nearest_neighbours_Å": {"Eu–O": 2.41, "Sr–O": 2.54, "Sr–As": 3.17, "Sr–Sb": 3.34}, "neighbours": {"Sr1": "1 O at 2.54 Å, 1 Sb at 3.34 Å and 4 As at 3.45 Å", "Sr2": "1 As at 3.17 Å, 1 O at 3.31 Å and 4 Sb at 3.48 Å", "Eu": "2 O at 2.41 Å (171° apart), 2 As at 3.22 Å, 2 Sb at 3.37 Å and 4 Eu at 3.40 Å", "Sb": "5 Sr (1 at 3.34 and 4 at 3.48 Å) and 4 Eu at 3.37 Å", "As": "5 Sr (1 at 3.17 and 4 at 3.45 Å) and 4 Eu at 3.22 Å", "O": "4 Eu at 2.41 Å and 2 Sr at 2.54 and 3.31 Å"}, "shortest_distances_of_other_pairs_Å": {"Sr–Eu": 3.63}, "lowest_mixture_of_other_formulas": [{"formula": "Sr2Eu2As2O", "space_group": "I4/mmm", "share_of_atoms": 0.5, "formation_energy_eV_per_atom": -1.914, "structure_is_from": "OQMD"}, {"formula": "Sr2Eu2Sb2O", "space_group": "I4/mmm", "share_of_atoms": 0.5, "formation_energy_eV_per_atom": -1.866, "structure_is_from": "OQMD"}], "energy_above_that_mixture_meV_per_atom": 3}, "notes_on_the_results": {"notes": ["The values with spin–orbit coupling rest on a further run, with no atom moved and the spins started along c. All the others leave it out. The states vary steeply with energy near the Fermi level, so their average can be far from the density at that level itself.", "The states at the Fermi level are averaged over about 0.1 eV. Its bands overlap so little that this average may be what gives it most of them, so they and the Sommerfeld coefficient are only rough.", "Through its 4 As and 1 O, Sr1 shares faces with 4 Eu, edges with 4 Sr, and corners with 9 Sr (Sr–As/O–Sr 80 to 180°) and 8 Eu. Through its 1 As and 1 O, Sr2 shares corners with 5 Sr (Sr–As/O–Sr 80 to 180°) and 8 Eu. Through its 2 As and 2 O, Eu shares faces with 2 Sr, edges with 4 Eu, and corners with 8 Sr and 4 Eu (Eu–As/O–Eu 97 to 171°). That count leaves out Sb.", "The formation energy is relative to fcc Sr (ferromagnetic in r²SCAN+rVV10, unlike the real metal; the moments lower that metal by about 8 meV per Sr atom), distorted bcc Eu (antiferromagnetic in r²SCAN+rVV10), rhombohedral Sb, grey As and O₂ molecules.", "The magnetic order is undecided, since the lowest states are too close to rank with confidence.", "It has no gap, as the valence and conduction bands overlap, by at least 0.09 eV. r²SCAN puts europium's filled 4f states too high, which often closes a gap, and then makes its magnetic order unreliable. In that functional the crystal's electrons nearly fill whole bands, so the real one may well be a semiconductor.", "With spin–orbit coupling it has no gap, as the valence and conduction bands, of both spins together, overlap by at least 0.04 eV. Without it there is none, as they overlap by at least 0.09 eV. The two overlaps come from different k-points, so a change in them needn't all be the coupling's.", "r²SCAN+rVV10 can choose the wrong magnetic order in a metal."], "on_the_method": {"known_error": "On compounds with a large volume per atom in our tests, it missed measured formation enthalpies by 0.06 eV per atom and volumes by 1.7% on average. Its competing phases and elements may have used any of our builds. Put on one zero, their energies agreed within 0.13 meV per atom in nine of ten, but about one magnetic run in fifty ended in another state."}}, "run_times": {"relaxation_and_ground_state": ["The learned potential PET-OMat, first guess at the structure, which DFT may not use (7 atoms): 6 s on 4 vCPUs (AMD EPYC).", "r²SCAN+rVV10 single point, 4 runs (7 atoms, spin-polarised): from 10 s (75 k-points) to 37 s (243 k-points, light settings) on 4 vCPUs, summing to 98 s.", "r²SCAN+rVV10 single point, 10 runs (spin-polarised): from 10 s (14 atoms, 128 k-points, light settings) to 2.3 min (28 atoms, 64 k-points, light settings) on 16 vCPUs (Intel Xeon), summing to 5.9 min.", "r²SCAN+rVV10 relaxation (7 atoms, 243 k-points, spin-polarised, 7 steps): 23 s on 16 vCPUs (Intel Xeon).", "r²SCAN+rVV10 single point with band energies, 4 runs (7 atoms, 512 k-points, spin-polarised): from 18 s (bands at 17 k-points) to 55 s (bands at 347 k-points) on 16 vCPUs (Intel Xeon), summing to 2.1 min.", "r²SCAN+rVV10 single point with density of states (7 atoms, 147 k-points, 1,176-point k-mesh for the density of states, spin-polarised): 17 s on 16 vCPUs (Intel Xeon).", "r²SCAN+rVV10+SOC single point with density of states (7 atoms, 147 k-points, 1,176-point k-mesh for the density of states): 63 s on 16 vCPUs (Intel Xeon).", "r²SCAN+rVV10+SOC single point with band energies (7 atoms, 147 k-points, bands at 15 k-points): 23 s on 16 vCPUs (Intel Xeon).", "Together these used 2.8 vCPU-hours."]}}